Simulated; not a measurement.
{"formula": "Bi6FeTi4O18", "space_group": "Fmm2", "property": "effective masses", "method": {"name": "r²SCAN+U without spin–orbit coupling or phonons, as the bare bands' conductivity masses, averaged over each edge's carriers at 300 K", "program": "The DFT code and BoltzTraP2 26.3.1"}, "notes": ["A carrier's mass is the harmonic mean over directions.", "The distance to the next band is the least at one k-point, among the states within 0.1 eV of the edge.", "Spin–orbit coupling on its heavy atoms can change the masses markedly.", "The moments are held in their order, which a real crystal may have lost at 300 K. Another order, even of nearly the same energy, can halve or double a heavy mass.", "Values are capped at 50 mₑ. A heavier mass is only rough, and the interpolation's noise can make it far too light.", "These masses can depend strongly on the U, and with the same U two codes differed by a quarter in one of our tests. Real carriers in such a crystal may hop as small polarons, which are left out.", "The remaining notes are on the crystal's structure and ground state.", "The ground state's band edges weren't searched for again with spin–orbit coupling, so its gap with that may be too wide. The ground state's two gaps alone don't show whether spin–orbit coupling has inverted the bands.", "In our tests on oxides, the gap in r²SCAN with a U missed measured ones by 0.5 eV on average, and was about as often too wide as too narrow.", "With spin–orbit coupling a gap in r²SCAN+U is usually too narrow, unless the bands are inverted, so it needn't be nearer the real one than the gap without.", "r²SCAN+U can choose the wrong magnetic order, or give one to a crystal that really has none."], "caution": "Some of these results are doubtful; see the notes after them.", "values": {"electron_mass_mₑ": 0.86, "electron_masses_by_direction_mₑ": {"along a": 0.5, "along c": 0.66, "along b": "over 50"}, "electron_density_of_states_mass_mₑ": 1.2, "effective_density_of_conduction_states_at_300_K_per_cm3": 3.4e+19, "distance_to_the_next_conduction_band_of_its_spin_eV": 0.02, "hole_mass_mₑ": 19, "hole_masses_by_direction_mₑ": {"along c": 8.3, "along a": 30, "along b": "over 50"}, "hole_density_of_states_mass_mₑ": 9.4, "effective_density_of_valence_states_at_300_K_per_cm3": 7.2e+20, "distance_to_the_next_valence_band_of_its_spin_eV": 0.62}, "structure": {"cell": {"a": 5.592, "b": 48.199, "c": 5.743}, "sites": [["Bi", "8c", 0, 0.0374, 0], ["Bi", "8c", 0, 0.1266, 0.0113], ["Bi", "8c", 0, 0.2244, 0.9596], ["Fe", "4a", 0, 0, 0.5762], ["Ti", "8c", 0, 0.083, 0.5701], ["Ti", "8c", 0, 0.1665, 0.5723], ["O", "8b", 0.25, 0.25, 0.2745], ["O", "8c", 0, 0.0433, 0.6343], ["O", "8c", 0, 0.1223, 0.6348], ["O", "8c", 0, 0.203, 0.6042], ["O", "8d", 0.2185, 0, 0.8826], ["O", "16e", 0.2412, 0.0827, 0.876], ["O", "16e", 0.242, 0.1597, 0.8646]], "relaxed_in": "r²SCAN+U (U = 2.5 eV on Fe and 1.4 eV on Ti)", "starting_structure": "a calculated one from the Materials Project"}, "ground_state": {"method": "r²SCAN+U", "program": "dft", "energy_above_hull_meV_per_atom": 49, "magnetic_order": "antiferromagnetic"}, "notes_on_the_results": {"notes": ["Electrons: 0.50 mₑ along a, 0.66 along c and 39000 along b, with a harmonic mean of 0.86. Their density-of-states mass, with all bands and valleys, is 1.22 mₑ. At the edge's own wavevector, the next band of its spin lies 0.03 eV higher. Among the states within 0.1 eV of the edge, that vertical distance falls to about 0.02 eV.", "Holes: 8.29 mₑ along c, 29.8 along a and over 100000 along b, with a harmonic mean of 19.5. Their density-of-states mass, with all bands and valleys, is 9.41 mₑ. At the edge's own wavevector, the next band of its spin lies 1.15 eV lower. Among the states within 0.1 eV of the edge, that vertical distance falls to about 0.62 eV.", "The magnetic cell is twice as large as the crystal's primitive cell. That folds the bands, so the next band can be the same one, brought from another wavevector."], "on_the_method": {"known_error": "We have no test on magnets or on bands as narrow as its holes', whose masses depend strongly on the functional and the U, and whose real carriers often hop as small polarons."}}, "run_times": {"this_property": ["r²SCAN+U single point with band energies, 6 runs (58 atoms, 80 k-points, spin-polarised): from 2.1 min (bands at 2 k-points) to 18 min (bands at 320 k-points) on 16 vCPUs, summing to 45 min.", "BoltzTraP2, band interpolation and Boltzmann transport (58 atoms, 8 bands, 111 irreducible k-points): 3 s on 4 vCPUs (Intel Xeon).", "Together these used 12 vCPU-hours."]}}